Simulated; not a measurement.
{"property": "core-level binding energies and their shifts (XPS)", "surface": "bare Rh(111)", "species": "AlHMe2 (hydridodimethylaluminium), adsorbed whole. Its Al is bonded to 3 Rh of the surface; 2 of its C are each bonded to 1 Rh of the surface.", "structure_from": "r²SCAN+rVV10 in our DFT code relaxed it, after a search with a learned potential. It's the lowest structure found in which the adsorbate stays whole, but the search also met a lower product of a reaction. In that functional it lies at -2.54 eV from the clean slab and the free adsorbate.", "series": ["Core levels after adsorption of compounds of Al on bare Rh(111), changing the ligands", "Core levels after adsorption of AlHMe2 on the close-packed faces of bare metals, changing the metal"], "slab": "The slab was cut from the bulk crystal, with 4 atomic layers. The lowest 2 are held at the bulk's places. Here its cell has 64 Rh, Al, 7 H and 2 C in all, on 0.99 nm², which makes 1.01 of the added species per nm².", "definition": "A binding energy is the energy that takes one electron out of that atom's core shell, with the other electrons relaxed and the nuclei held, as in the main line of an X-ray photoelectron spectrum (XPS). It counts from the Fermi level. For a shift from a gas, the clean face's work function is added. A shift is this line less the other, so that a positive one is a higher binding energy. Its initial-state part is the change in the depth of the shell's Kohn–Sham level without a hole, and its final-state part is the rest, which is negative where the hole is better screened. Satellites, multiplets and vibrations are left out.", "method": "Plane-wave PAW DFT in VASP 6.6.1, in r²SCAN, RPBE and PBEsol, all on that one structure, with a cutoff of 450 eV, real-space projectors, Gaussian smearing of 0.15 eV, a Γ-centred 3×3 mesh, and the Coulomb kernel cut off across the vacuum. The PAW files are Rh, Al_GW, H and C. Each energy is the difference of two self-consistent total energies, with and without the hole (ΔSCF). The hole is spherical and has no spin, and the rest of the core is frozen. The runs have no spin. The electron goes to the Fermi level. Our own classical correction, for a charge and its mirror image with the calculated dipole, takes out the repulsion of the hole's periodic images. Charges are Bader's, from critic2, and count the hole's own. They're only a rough guide to a shift, since a hole makes its atom's basin swell, and the border between two atoms of one element moves easily. So a species' gain of Bader electrons overstates what the hole draws from the slab, most of all where its atom is bonded to the surface. A bond here is a distance within about 0.4 Å of the sum of two covalent radii.", "scale": "The calculation gives only differences, so each functional is made to match one measured line of each element, which no shift depends on: Al 2p3/2 at 72.7 eV from the Fermi level in aluminium (as given by Preobrajenski et al., 2021); C 1s at 290.84 eV in CH4 gas (as given by Wang and Chong, 2025); Rh 3d5/2 at 307.2 eV from the Fermi level in rhodium (as given by the X-Ray Data Booklet).", "known_errors": "Our lab check was on faces of metals, clean and with atoms or small molecules. r²SCAN missed 19 measured shifts of the substrate's own top atoms by 0.07 eV on average, or 20% of their mean size (RPBE by 0.06 eV and PBEsol by 0.06 eV), and by 0.1 at most, and had the right sign in 15 of the 15 of 0.2 eV or more. It missed 34 binding energies by 0.20 eV on average, or 0.05% (RPBE by 0.26 eV and PBEsol by 0.27 eV), and by 0.7 at most. In a change of those from one species or surface to another it missed by 0.29 eV, or 23% of the changes' mean size. That met our own marks. It had no case like this one, with such a species on this sort of substrate, so these values' errors may be larger. The scale of Al is set in a metallic crystal, and carries over to other materials less well. On such scales r²SCAN's binding energies of gases were off from measurements by -0.1 to +0.1 eV for Sn, -1.2 to -0.3 eV for Ti, -1.1 to -0.3 eV for Cr, +0.3 to +0.4 eV for Fe and +0.2 to +0.9 eV for Co (at most 0.3%), and no other element was tested. A distance between such a line and another element's has that error too, and shifts between like compounds should be surer. On the molecules by which we chose the PAW files, r²SCAN's shifts differed on average from those of all-electron PySCF, whose whole core relaxes, by 0.15 eV for Al (6%; 6 molecules; 0.09 eV in the final-state part alone) and 0.05 eV for C (1%; 10 molecules; 0.03 eV in the final-state part alone). No all-electron calculation has tested the frozen core of Rh. In tests on Al, Cu or Ru, a line moved by 0.02 eV on average and 0.07 at most with the holes twice as far apart, at the same coverage (6 holes, in PBEsol); by 0.01 eV on average and 0.02 at most with a finer k-mesh (6 holes, in PBEsol); by 0.04 eV on average and 0.14 at most with a cutoff of 600 eV and exact projectors (6 holes, in r²SCAN). At the top of a tall species the holes' distance moved one by 0.11 eV. No thicker slab of a metal was tested. No shift of a surface species from a free molecule was checked against measurements, and such a one also has the error of the face's vacuum level. The lines are for this coverage, and include the field of the species in the other cells. In three PBEsol tests outside metals, a quarter of the coverage moved a line by 0.14 to 0.37 eV, or 14 to 27% of the species' change to the vacuum level. A line also depends on its structure: bonds 0.02 Å shorter moved one molecule's Hf 4f by 0.22 eV.", "substrate": {"about": "Its own lines are of a hole in a supercell of 64 atoms of the bulk crystal, at the slab's calculated lattice. The scales' crystals have lattices of their own, so even a pure metal's line can differ a little from the one that sets its scale.", "binding_energy_eV": {"Rh 3d5/2": {"r²SCAN": 307.22, "RPBE": 307.22, "PBEsol": 307.22}}, "clean_face's_work_function_eV": {"r²SCAN": 5.14, "RPBE": 4.97, "PBEsol": 5.29}, "work_function_with_the_species_in_r²SCAN_eV": 4.7}, "lines": [{"line": "Al 2p3/2", "atom": "Al1", "which_is": "Al in AlHMe2, bonded to H and 2 C, and to 3 Rh of the surface", "atoms_like_it_with_itself": 1, "bond_lengths_ang": {"H": [1.58], "C": [2.29, 2.29], "surface Rh": [2.45, 2.46, 2.46]}, "height_over_the_clean_face's_outermost_heavy_atom_ang": 2.0, "binding_energy_eV": {"r²SCAN": 72.8, "RPBE": 72.83, "PBEsol": 72.74}, "shifts": [{"from": "free AlHMe2's Al bonded to H and 2 C", "eV": {"r²SCAN": -1.86, "RPBE": -1.95, "PBEsol": -1.75}, "initial-state_part_in_r²SCAN_eV": 1.34, "final-state_part_in_r²SCAN_eV": -3.2}], "in_r²SCAN": {"bader_charge_without_and_with_the_hole_e": [2.15, 1.55], "species'_gain_of_bader_electrons_with_the_hole": 1.32, "correction_for_the_hole's_images_already_included_eV": -0.01}}, {"line": "C 1s", "atom": "C2", "which_is": "C in AlHMe2, bonded to 3 H and Al, and to Rh of the surface", "atoms_like_it_with_itself": 2, "bond_lengths_ang": {"H": [1.09, 1.1, 1.11], "Al": [2.29], "surface Rh": [2.15]}, "height_over_the_clean_face's_outermost_heavy_atom_ang": 2.3, "binding_energy_eV": {"r²SCAN": 283.63, "RPBE": 283.68, "PBEsol": 283.69}, "shifts": [{"from": "free AlHMe2's C bonded to 3 H and Al", "eV": {"r²SCAN": -0.89, "RPBE": -1.0, "PBEsol": -0.77}, "initial-state_part_in_r²SCAN_eV": 2.22, "final-state_part_in_r²SCAN_eV": -3.11}], "in_r²SCAN": {"bader_charge_without_and_with_the_hole_e": [-0.4, -1.23], "species'_gain_of_bader_electrons_with_the_hole": 0.67, "correction_for_the_hole's_images_already_included_eV": -0.02}}, {"line": "Rh 3d5/2", "atom": "Rh3", "which_is": "surface Rh bonded to 9 Rh, and to C and Al of the species", "atoms_like_it_with_itself": 2, "bond_lengths_ang": {"Rh": "2.65 to 2.82", "species C": [2.15], "species Al": [2.46]}, "height_over_the_clean_face's_outermost_heavy_atom_ang": 0.2, "binding_energy_eV": {"r²SCAN": 307.21, "RPBE": 307.16, "PBEsol": 307.13}, "shifts": [{"from": "the substrate's own line", "eV": {"r²SCAN": -0.01, "RPBE": -0.06, "PBEsol": -0.09}, "initial-state_part_in_r²SCAN_eV": -0.3, "final-state_part_in_r²SCAN_eV": 0.29}], "in_r²SCAN": {"bader_charge_without_and_with_the_hole_e": [-0.18, -0.25], "correction_for_the_hole's_images_already_included_eV": 0.0}}, {"line": "Rh 3d5/2", "atom": "Rh4", "which_is": "surface Rh bonded to 9 Rh, and to Al of the species", "atoms_like_it_with_itself": 1, "bond_lengths_ang": {"Rh": "2.62 to 2.80", "species Al": [2.45]}, "height_over_the_clean_face's_outermost_heavy_atom_ang": 0.0, "binding_energy_eV": {"r²SCAN": 306.82, "RPBE": 306.8, "PBEsol": 306.79}, "shifts": [{"from": "the substrate's own line", "eV": {"r²SCAN": -0.4, "RPBE": -0.42, "PBEsol": -0.43}, "initial-state_part_in_r²SCAN_eV": -0.54, "final-state_part_in_r²SCAN_eV": 0.14}], "in_r²SCAN": {"bader_charge_without_and_with_the_hole_e": [-0.42, -0.46], "correction_for_the_hole's_images_already_included_eV": 0.0}}], "agreement_of_the_functionals": {"shifts_whose_sign_they_agree_on": 3, "shifts_whose_sign_they_disagree_on": 0, "other_shifts_within_0.1_eV_of_zero_in_one_or_more": 1, "their_mean_span": "0.14 eV, or 17% of the shifts' mean size"}, "clean_face's_top_atoms'_binding_energies_in_r²SCAN_eV": ["Rh bonded to 9 Rh, 0.0 Å deep: 306.79", "Rh bonded to 12 Rh, 2.2 Å deep: 307.41"], "structure": {"about": "In Å, with z along the outward normal. The atoms with lines are numbered, and the rest of the species and the slab's nearest atoms follow.", "cell_ang": [[10.714, 0.0, 0.0], [-5.357, 9.279, 0.0], [0.0, 0.0, 20.0]], "atoms": ["Al1 0.00 0.00 0.00", "C2 0.25 2.25 0.29", "Rh3 1.54 -0.72 -1.78", "Rh4 -1.25 -0.71 -1.98", "H -0.62 -0.37 1.41", "C 2.09 -0.87 0.29", "H 1.82 -0.15 1.08", "H 3.18 -0.75 0.24", "H 1.88 -1.87 0.69", "H -0.72 2.58 0.67", "H 0.73 1.66 1.10", "H 0.92 3.12 0.24", "Rh 0.14 1.69 -1.78", "Rh 4.18 -0.68 -1.99", "Rh 1.49 3.97 -2.00", "Rh -3.88 -0.69 -1.99", "Rh -2.54 -3.00 -1.98", "Rh -1.19 -2.24 -4.15", "Rh -2.53 0.09 -4.15", "Rh 0.14 0.08 -4.09", "Rh 2.82 -3.03 -2.00", "Rh -2.56 1.63 -1.98", "Rh 0.13 -3.02 -1.99", "Rh 2.84 1.64 -1.99", "Rh 1.47 -2.22 -4.12", "Rh 2.80 0.08 -4.12", "Rh 4.14 -5.31 -2.00"]}, "run_times": ["the ground state of a slab in VASP, in PBEsol and then RPBE and then r²SCAN (74 atoms): 1,844 s on 16 vCPUs (AMD EPYC).", "a core hole of a slab in VASP, in PBEsol and then RPBE and then r²SCAN, 4 runs (74 atoms): 1,659 to 2,165 s each on 16 vCPUs (AMD EPYC, Intel Xeon)."]}